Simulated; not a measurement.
{"formula": "Mg17Al11Sn", "space_group": "Cm", "property": "electric field gradients and quadrupole couplings", "method": {"name": "r²SCAN", "program": "dft", "known_error": "In our tests on 74 crystals, 83 quadrupole couplings of various elements lay typically 10% from the measured ones, and within 25% four times in five, though small ones can be far off."}, "notes": ["The gradients are for atoms at rest. Vzz is the tensor's principal value of largest size. A coupling is the size of eQVzz/h, for the isotope's tabulated quadrupole moment Q (Stone, IAEA, INDC(NDS)-0833, 2021). A site's number counts its element's sites in the structure's order.", "Spin–orbit coupling is left out, which can move the gradients at and beside Sn. In our tests it moved some heavy elements' by next to nothing, and Bi's in Bi₂Se₃ by over half."], "caution": "Some of these results are doubtful; see the notes after them.", "values": {"sites": {"Mg1": {"Vzz_1e21_V_per_m2": 0.11, "asymmetry": 0.62, "isotope": "25Mg", "quadrupole_coupling_size_MHz": 0.525, "highest_NQR_line_MHz": 0.148}, "Mg2": {"Vzz_1e21_V_per_m2": 0.26, "asymmetry": 0.05, "isotope": "25Mg", "quadrupole_coupling_size_MHz": 1.24, "highest_NQR_line_MHz": 0.373}, "Mg3": {"Vzz_1e21_V_per_m2": 0.21, "asymmetry": 0.67, "isotope": "25Mg", "quadrupole_coupling_size_MHz": 0.992, "highest_NQR_line_MHz": 0.277}, "Mg4": {"Vzz_1e21_V_per_m2": 0.2, "asymmetry": 0.42, "isotope": "25Mg", "quadrupole_coupling_size_MHz": 0.963, "highest_NQR_line_MHz": 0.28}, "Mg5": {"Vzz_1e21_V_per_m2": 0.43, "asymmetry": 0.65, "isotope": "25Mg", "quadrupole_coupling_size_MHz": 2.09, "highest_NQR_line_MHz": 0.586}, "Mg6": {"Vzz_1e21_V_per_m2": 0.52, "asymmetry": 0.78, "isotope": "25Mg", "quadrupole_coupling_size_MHz": 2.49, "highest_NQR_line_MHz": 0.683}, "Mg7": {"Vzz_1e21_V_per_m2": 0.61, "asymmetry": 0.77, "isotope": "25Mg", "quadrupole_coupling_size_MHz": 2.95, "highest_NQR_line_MHz": 0.81}, "Mg8": {"Vzz_1e21_V_per_m2": 0.5, "asymmetry": 0.56, "isotope": "25Mg", "quadrupole_coupling_size_MHz": 2.4, "highest_NQR_line_MHz": 0.683}, "Mg9": {"Vzz_1e21_V_per_m2": 0.21, "asymmetry": 0.51, "isotope": "25Mg", "quadrupole_coupling_size_MHz": 1.02, "highest_NQR_line_MHz": 0.293}, "Mg10": {"Vzz_1e21_V_per_m2": 0.43, "asymmetry": 0.84, "isotope": "25Mg", "quadrupole_coupling_size_MHz": 2.07, "highest_NQR_line_MHz": 0.563}, "Mg11": {"Vzz_1e21_V_per_m2": 0.55, "asymmetry": 0.64, "isotope": "25Mg", "quadrupole_coupling_size_MHz": 2.67, "highest_NQR_line_MHz": 0.749}, "Al1": {"Vzz_1e21_V_per_m2": 1.03, "asymmetry": 0.28, "Vzz_axis": "towards a neighbouring Sn", "isotope": "27Al", "quadrupole_coupling_size_MHz": 3.66, "highest_NQR_line_MHz": 1.08}, "Al2": {"Vzz_1e21_V_per_m2": -0.2, "asymmetry": 0.56, "Vzz_axis": "at 54° to its shortest bond (to Al)", "isotope": "27Al", "quadrupole_coupling_size_MHz": 0.693, "highest_NQR_line_MHz": 0.197}, "Al3": {"Vzz_1e21_V_per_m2": 0.23, "asymmetry": 0.57, "Vzz_axis": "at 71° to its shortest bond (to Al)", "isotope": "27Al", "quadrupole_coupling_size_MHz": 0.827, "highest_NQR_line_MHz": 0.235}, "Al4": {"Vzz_1e21_V_per_m2": -0.21, "asymmetry": 0.56, "Vzz_axis": "at 60° to its shortest bond (to Al)", "isotope": "27Al", "quadrupole_coupling_size_MHz": 0.756, "highest_NQR_line_MHz": 0.215}, "Al5": {"Vzz_1e21_V_per_m2": 0.95, "asymmetry": 0.45, "Vzz_axis": "towards a neighbouring Sn", "isotope": "27Al", "quadrupole_coupling_size_MHz": 3.35, "highest_NQR_line_MHz": 0.97}, "Al6": {"Vzz_1e21_V_per_m2": -0.25, "asymmetry": 0.14, "Vzz_axis": "at 73° to its shortest bond (to Al)", "isotope": "27Al", "quadrupole_coupling_size_MHz": 0.897, "highest_NQR_line_MHz": 0.268}, "Sn": {"Vzz_1e21_V_per_m2": 3.83, "asymmetry": 0.26}}}, "structure": {"cell": {"a": 10.534, "b": 14.852, "c": 9.106, "beta": 125.26}, "sites": [["Mg", "2a", 0, 0, 0], ["Mg", "2a", 0.0102, 0, 0.3486], ["Mg", "2a", 0.3116, 0, 0.0592], ["Mg", "2a", 0.3479, 0, 0.6854], ["Mg", "2a", 0.6077, 0, 0.6324], ["Mg", "4b", 0.0202, 0.3021, 0.6637], ["Mg", "4b", 0.0438, 0.3528, 0.3485], ["Mg", "4b", 0.2029, 0.1998, 0.0303], ["Mg", "4b", 0.3371, 0.325, 0.3515], ["Mg", "4b", 0.3475, 0.3416, 0.742], ["Mg", "4b", 0.4443, 0.1603, 0.9427], ["Al", "2a", 0.8291, 0, 0.546], ["Al", "4b", 0.0036, 0.1829, 0.162], ["Al", "4b", 0.1002, 0.0935, 0.713], ["Al", "4b", 0.1902, 0.1827, 0.5316], ["Al", "4b", 0.2338, 0.4059, 0.9761], ["Al", "4b", 0.2811, 0.0907, 0.3446], ["Sn", "2a", 0.6336, 0, 0.1696]], "relaxed_in": "r²SCAN", "starting_structure": "a calculated one from the Materials Project"}, "ground_state": {"method": "r²SCAN", "program": "dft", "energy_above_hull_meV_per_atom": 28, "magnetic_order": "none"}, "notes_on_the_results": {"notes": ["At Al1, a coarser mesh of k-points changes the gradient by 5%.", "At Al2, a coarser mesh of k-points changes the gradient by 21%.", "At Al3, a coarser mesh of k-points changes the gradient by 11%.", "At Al4, a coarser mesh of k-points changes the gradient by 16%.", "At Al6, a coarser mesh of k-points changes the gradient by 19%.", "By Löwdin's projections, Al1's p orbital along the axis of Vzz holds 0.87 electrons, and the two across it 1.07 each on average; Al5's p orbital along the axis of Vzz holds 0.90 electrons, and the two across it 1.07 each on average; Al6's p orbital along the axis of Vzz holds 1.11 electrons, and the two across it 0.99 each on average. These counts move charge from anions to cations, so they compare only between sites with like neighbours, and to about 0.03 electron. In our tests such counts followed large changes of a gradient, but not always those of about 10%.", "At Mg1, Mg2, Mg3, Mg4, Mg5, Mg6, Mg7, Mg8, Mg9, Mg10, Mg11 and Sn, a coarser mesh of k-points may change the gradient by up to a quarter, or by 0.04 × 10²¹ V/m² where it is small.", "Where the asymmetry is near 1, Vzz's sign and axis say little."]}, "run_times": {"this_property": ["r²SCAN single point with electric field gradients, 2 runs (29 atoms): 35 s (96 k-points) and 39 s (192 k-points) on 16 vCPUs.", "r²SCAN single point (29 atoms, 180 k-points): 40 s on 16 vCPUs (AMD EPYC).", "Together these used 30 vCPU-minutes."]}}